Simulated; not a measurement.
{"formula": "Co2NiGa2", "space_group": "Cmcm", "property": "relaxed structure and formation energy", "method": {"name": "r²SCAN", "program": "dft", "known_error": "On magnetic metals in our tests, it missed measured formation enthalpies by 0.08 eV per atom and volumes by 2% on average. Its competing phases and elements may have used any of our builds. Put on one zero, their energies agreed within 0.13 meV per atom in nine of ten, but about one magnetic run in fifty ended in another state."}, "notes": ["A learned potential took the relaxation's first steps, and DFT finished it. No distortion of lower symmetry was looked for, except any that an order of spins or orbitals brings, so the crystal may be unstable against one.", "The hull is built from a list of measured and predicted phases of these elements, in the same method. Most of those were relaxed by a learned potential and then loosely by DFT, which in a few left the potential's cell as it was.", "In our tests the cohesive energies of 22 transition metals missed by 0.4 eV per atom on average, and a compound carries its elements' errors in proportion.", "The states at the Fermi level are averaged over about 0.1 eV.", "A label such as Co1 counts that element's sites, in the structure's order.", "The formation energy is relative to ferromagnetic fcc Co (lower in r²SCAN than its usual form), ferromagnetic fcc Ni and α-Ga.", "Our list of phases has no other structure of this formula, so none was compared.", "r²SCAN puts the magnetic metals Cr, Fe and Co too low in energy beside many of their compounds, so one that has been made can seem unstable, most of all where that element is among its competing phases. In our tests, the formation energies of CoSb, Co₂P, Zr₂Co, HfCo₂, FeGe, FeSi and Cr₃Si lay about 0.1 to 0.2 eV per atom above measured ones, but those of Pt's alloys with Cr or Fe (CrPt₃, FePt, FePt₃ and Fe₃Pt) lay about as far below.", "r²SCAN can give a metal moments that are too large, or that the real one lacks, and can choose the wrong order."], "structure": {"cell": {"a": 2.938, "b": 20.085, "c": 3.956}, "sites": [["Co", "4c", 0, 0.0518, 0.25], ["Co", "4c", 0, 0.2497, 0.25], ["Ni", "4c", 0, 0.8511, 0.25], ["Ga", "4c", 0, 0.4513, 0.25], ["Ga", "4c", 0, 0.6516, 0.25]], "relaxed_in": "r²SCAN", "before_relaxation": {"source": "a calculated one from the Alexandria database", "space_group": "Cmcm", "cell": {"a": 2.898, "b": 20.474, "c": 4.027}, "sites": [["Co", "4c", 0, 0.0515, 0.25], ["Co", "4c", 0, 0.2507, 0.25], ["Ni", "4c", 0, 0.8536, 0.25], ["Ga", "4c", 0, 0.4517, 0.25], ["Ga", "4c", 0, 0.6537, 0.25]]}}, "values": {"formation_energy_eV_per_atom": -0.197, "energy_above_hull_meV_per_atom": 54, "cohesive_energy_eV_per_atom": 4.15, "band_gap_eV": 0.0, "states_at_fermi_level_per_eV_per_atom": 0.47, "unenhanced_sommerfeld_coefficient_mJ_per_K2_per_mol_of_atoms": 1.12, "density_g_per_cm3": 8.99, "volume_Å3_per_atom": 11.67, "magnetic_order": "ferromagnetic", "kind_of_order_is_decided_in_this_method": true, "net_moment_μB_per_formula_unit": 2.65, "dimensions_of_bonding": 3, "is_polar": false, "nearest_neighbours_Å": {"Co–Ga": 2.46, "Ni–Ga": 2.46}, "neighbours": {"Co1": "8 Ga (4 at 2.46, 2 at 2.48 and 2 at 2.50 Å), 2 Ni at 2.78 Å and 4 Co (2 at 2.87 and 2 at 2.94 Å)", "Co2": "4 Ga (2 at 2.46 and 2 at 2.80 Å), 4 Co at 2.46 Å and 4 Ni (2 at 2.51 and 2 at 2.83 Å)", "Ni": "6 Ga (4 at 2.46 and 2 at 2.49 Å) and 6 Co (2 at 2.51, 2 at 2.78 and 2 at 2.83 Å)", "Ga1": "6 Co (4 at 2.46 and 2 at 2.50 Å), 2 Ni at 2.49 Å and 6 Ga (2 at 2.78, 2 at 2.86 and 2 at 2.94 Å)", "Ga2": "6 Co (2 at 2.46, 2 at 2.48 and 2 at 2.80 Å), 4 Ni at 2.46 Å and 4 Ga (2 at 2.86 and 2 at 2.94 Å)"}, "shortest_distances_of_other_pairs_Å": {"Ni–Ni": 2.94}, "lowest_mixture_of_other_formulas": [{"formula": "Ni2Ga3", "space_group": "P-3m1", "share_of_atoms": 0.5, "formation_energy_eV_per_atom": -0.426, "structure_is_from": "the Materials Project"}, {"formula": "Co", "share_of_atoms": 0.3}, {"formula": "CoGa", "space_group": "Pm-3m", "share_of_atoms": 0.2, "formation_energy_eV_per_atom": -0.189, "structure_is_from": "the Materials Project"}], "energy_above_that_mixture_meV_per_atom": 54}, "run_times": {"relaxation_and_ground_state": ["The learned potential PET-OMat, first guess at the structure, which DFT may not use (10 atoms): 8 s on 4 vCPUs (AMD EPYC).", "r²SCAN single point, 7 runs (10 atoms): from 14 s (450 k-points, light settings) to 2.4 min (450 k-points, spin-polarised, light settings) on 4 vCPUs (Intel Xeon), summing to 6.8 min.", "r²SCAN single point, 18 runs (spin-polarised): from 7 s (10 atoms, 560 k-points, light settings) to 2.4 min (20 atoms, 378 k-points, light settings) on 16 vCPUs, summing to 8.6 min.", "r²SCAN relaxation, 5 runs (spin-polarised): from 17 s (10 atoms, 450 k-points, 6 steps) to 1.7 min (20 atoms, 400 k-points, 4 steps) on 16 vCPUs, summing to 3.5 min.", "r²SCAN single point, 2 runs (20 atoms, spin-polarised, light settings): 2.7 min (378 k-points) and 3.7 min (280 k-points) on 16 vCPUs.", "r²SCAN single point with band energies (10 atoms, 800 k-points, bands at 374 k-points, spin-polarised): 41 s on 16 vCPUs (Intel Xeon).", "Together these used 5.6 vCPU-hours."]}}